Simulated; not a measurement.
{"formula": "Ca5(BO3)3F", "space_group": "Cm", "property": "point defect", "of": {"defect": "N on O's site", "site": ["O", "4b", 0.4321, 0.2282, 0.2368]}, "method": {"name": "r²SCAN supercell at one k-point, searched from several starting structures in PBEsol, corrected for its size, and set against HSE06's band edges", "program": "VASP 6.6.1, with our DFT code for the band edges and the permittivity, and pydefect 0.10.1 for the correction", "known_error": "Twenty-four acceptors' levels were 0.26 eV from measured ones on average, and mostly too deep; formation energies were 0.5 eV off for Schottky and Frenkel pairs, nearly all in halides, and a like calculation of neutral oxygen vacancies was 0.8 eV off."}, "notes": ["The remaining notes are on the crystal's structure and ground state.", "The gap in r²SCAN is typically 20 to 30% too narrow, by our tests."], "caution": "Some of these results are doubtful; see the notes after them.", "structure": {"cell": {"a": 8.122, "b": 16.041, "c": 3.534, "beta": 100.77}, "sites": [["Ca", "2a", 0, 0, 0], ["Ca", "4b", 0.112, 0.3824, 0.2933], ["Ca", "4b", 0.235, 0.1783, 0.6357], ["B", "2a", 0.3542, 0, 0.6758], ["B", "4b", 0.4194, 0.304, 0.0495], ["O", "2a", 0.1822, 0, 0.5869], ["O", "4b", 0.0569, 0.1453, 0.06], ["O", "4b", 0.2639, 0.3272, 0.8476], ["O", "4b", 0.4321, 0.2282, 0.2368], ["O", "4b", 0.4413, 0.0742, 0.7212], ["F", "2a", 0.7952, 0, 0.3928]], "relaxed_in": "r²SCAN", "starting_structure": "a measured one from the Crystallography Open Database"}, "values": {"host_band_gap_eV": 6.04, "stable_charges": [1, 0, -1], "transition_levels": [{"charges": "+1/0", "above_valence_band_eV": 0.81, "below_conduction_band_eV": 5.23}, {"charges": "0/-1", "above_valence_band_eV": 2.69, "below_conduction_band_eV": 3.35}], "formation_energy_with_fermi_level_at_valence_band_top_eV": {"+2": 1.77, "+1": 1.33, "0": 2.15, "-1": 4.84}, "formation_energy_with_fermi_level_in_mid_gap_eV": 1.82, "growth_for_these_energies": {"favours_the_defect": "most", "chemical_potentials_from_elements_at_0_K_eV": {"N": -1.03, "O": -3.95}, "in_equilibrium_with": ["N₂ gas at 1000 K and 1 bar", "solid Ca₃(BO₃)₂ from the Materials Project", "solid BN from the Materials Project", "solid CaO from the Materials Project"]}, "unpaired_electrons": {"+1": 0, "0": 1, "-1": 0}, "capture_of_a_carrier": {"charge_before": 0, "captures": "electron", "zero_phonon_line_eV": 3.35, "relaxation_energy_eV": 1.47, "mean_phonon_energy_meV": 73, "huang_rhys_factor": null, "classical_barrier_to_nonradiative_capture_eV": 0.6, "emission_peak_if_radiative_eV": 1.88, "emission_width_at_300_K_eV": 0.82}}, "ground_state": {"method": "r²SCAN", "program": "our DFT code", "energy_above_hull_meV_per_atom": 4, "magnetic_order": "none"}, "notes_on_the_results": {"notes": ["Charges from +3 to −1 were calculated, in a supercell of 72 atoms whose images lie 9.7 Å apart. There, at one mean-value k-point, away from Γ, VASP relaxed 16 defect structures with PBEsol, and then, with r²SCAN, the best at each charge that the defect held. A relaxation stops, often at its first step in the second functional, once it is predicted to gain under 4 meV more in the first or 8 meV in the second, and that gain is counted. One that runs out of steps may have up to 50 meV left. The size correction (after Kumagai and Oba) uses a static permittivity of 7.2 to 14.9 by axis. Of three sites it is on the one that is lowest at a charge of −1, by 0.08 and 0.24 eV in PBEsol. Its other charges were started only there, and on another site its levels may differ. Of the five sites that O has, only three were calculated.", "Aligned by the mean electrostatic potential, HSE06's valence-band top lies 0.81 eV below r²SCAN's, and its conduction-band bottom 0.34 eV above r²SCAN's, whose gap is 4.90 eV with the supercell's settings. Unless it is said below, a deep level stays put while those edges move, so its depth changes by that edge's shift.", "At a charge of −1, it has 1 B at 1.41 Å, where O had 1 B at 1.38 Å. At a charge of 0, with one unpaired electron and 73% of the atoms' spin on one N, it has 1 B at 1.42 Å, where O had 1 B at 1.38 Å. At a charge of +1, it has 1 B at 1.39 Å, where O had 1 B at 1.38 Å, and lies 0.5 Å off the site.", "These energies put the crystal 4 meV per atom above its competing phases of other formulas, which is within the functional's error, so it is taken as level with them, which narrows the chemical potentials' range or fixes them.", "At a charge of 0 the defect can capture an electron from the conduction-band bottom, which frees 3.35 eV. The atoms then move, by 5.4 amu^½ Å in mass-weighted distance, and give 1.47 eV to phonons, so the emission peaks at 1.88 eV. Of that relaxation, 0.54 eV is the correction for the cell's size, mostly for the ions' polarisation beyond it. The motion and its forces are only those within the cell. By the forces that set off that motion, the phonons' mean energy is 73 meV, and so the Huang–Rhys factor is 20. That makes the band 0.77 eV wide at half its height in the cold, and 0.82 eV at 300 K. The two states' parabolas cross 0.60 eV up, which is the classical barrier to capture without light. Any error in HSE06's gap passes into these energies. Stiff modes rule the phonons' mean energy, and far softer ones the atoms' motion, so that Huang–Rhys factor can't be trusted. In our tests in GaN, this method's emission peaks were 0.15 to 0.9 eV too low.", "F₂, N₂ and O₂ are taken as no richer than at 1000 K and 1 bar, and all else is at 0 K. With the Fermi level less than 1.20 eV below the conduction-band bottom its energy is below zero, so it would form until it had pushed the Fermi level back.", "At a charge of +2, where it isn't stable, the last carriers may be the band's own, which only so small a cell holds near the defect. By this method, the last hole at a charge of +1 is bound hardly more deeply, if at all, than one that traps itself in the perfect crystal, which gains 1.04 eV with its self-interaction avoided. So it may belong or pass to the host, and that charge may not be stable. Only the nearest neighbours are listed, so longer bonds may be left out. HSE06 often makes so wide a gap too narrow, by a few tenths of an eV or, in the widest, by over 2 eV, so levels may lie further from one edge or both than is given, and one just inside the true gap may be missed. The edges' error also passes into the formation energies of charged states, and of those with a shallow or localised carrier."]}, "run_times": {"this_property": ["Our DFT code, r²SCAN single point (18 atoms, 48 k-points): 20 s on 4 vCPUs (Intel Xeon).", "Our DFT code, HSE06 single point with band energies (18 atoms, 24 k-points, bands at 1 k-point): 33 s on 16 vCPUs (AMD EPYC).", "Our DFT code, r²SCAN single point with band energies (18 atoms, 81 k-points, bands at 4 k-points): 35 s on 4 vCPUs (Intel Xeon).", "Our DFT code, r²SCAN DFPT Γ-point phonons, permittivity and Born charges with their ground state (18 atoms, 48 k-points, further k-points of its own for the field's response): 5 s on one H100 GPU.", "pydefect, finite-size charge corrections, 18 runs: 2 to 3 s each on 4 vCPUs, summing to 40 s.", "Its runs, timed or not, include those on the perfect crystal, and any on an element, but not those behind its hull of competing phases."]}}